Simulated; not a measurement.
{"formula": "AuS2Br2", "space_group": "P-1", "property": "relaxed structure and formation energy", "method": {"name": "r²SCAN+rVV10", "program": "dft", "known_error": "On crystals of molecules or chains in our tests, it missed measured formation enthalpies by 0.07 eV per atom and volumes by 3% on average. Its competing phases and elements may have used any of our builds. Put on one zero, their energies agreed within 0.13 meV per atom in nine of ten, but about one magnetic run in fifty ended in another state."}, "notes": ["The values with spin–orbit coupling rest on a further run, with no atom moved. All the others leave it out.", "The hull is built from a list of measured and predicted phases of these elements, in the same method. Most of those were relaxed by a learned potential and then loosely by DFT, which in a few left the potential's cell as it was.", "In our tests the cohesive energies of 22 transition metals missed by 0.4 eV per atom on average, and a compound carries its elements' errors in proportion.", "A label such as S1 counts that element's sites, in the structure's order.", "The formation energy is relative to fcc Au, orthorhombic S₈ and solid Br₂.", "Our list of phases has no other structure of this formula, so none was compared."], "caution": "Some of these results are doubtful; see the notes after them.", "values": {"formation_energy_eV_per_atom": -0.107, "energy_above_hull_meV_per_atom": 1, "cohesive_energy_eV_per_atom": 2.69, "band_gap_eV": 0.75, "gap_is_direct": false, "least_direct_gap_eV": 0.83, "density_g_per_cm3": 5.09, "volume_Å3_per_atom": 27.47, "magnetic_order": "none", "formation_energy_with_spin_orbit_eV_per_atom": -0.107, "band_gap_with_spin_orbit_eV": 0.76, "least_direct_gap_with_spin_orbit_eV": 0.84, "dimensions_of_bonding": 1, "is_polar": false, "nearest_neighbours_Å": {"S–S": 1.97, "Au–S": 2.36, "Au–Br": 2.44}, "neighbours": {"Au": "1 S at 2.36 Å and 3 Br (1 at 2.44, 1 at 2.48 and 1 at 2.61 Å) [AuSBr₃ square, angles 85 to 98°]", "S1": "2 S at 1.97 and 2.15 Å (104° apart)", "S2": "1 S at 1.97 Å and 1 Au at 2.36 Å (S–S–Au 111°)", "Br1": "2 Au at 2.48 and 2.61 Å (95° apart)", "Br2": "1 Au at 2.44 Å"}, "shortest_distances_of_other_pairs_Å": {"Au–Au": 3.74}, "lowest_mixture_of_other_formulas": [{"formula": "AuBr3", "space_group": "P2_1/c", "share_of_atoms": 0.4, "formation_energy_eV_per_atom": -0.172, "structure_is_from": "the Materials Project"}, {"formula": "AuSBr", "space_group": "R-3", "share_of_atoms": 0.3, "formation_energy_eV_per_atom": -0.133, "structure_is_from": "our own calculations"}, {"formula": "S", "share_of_atoms": 0.3}], "energy_above_that_mixture_meV_per_atom": 1}, "structure": {"cell": {"a": 6.368, "b": 6.536, "c": 7.867, "alpha": 95.36, "beta": 112.49, "gamma": 109.98}, "sites": [["Au", "2i", 0.1929, 0.3354, 0.0155], ["S", "2i", 0.0717, 0.094, 0.4145], ["S", "2i", 0.2076, 0.0304, 0.8425], ["Br", "2i", 0.1975, 0.6704, 0.2279], ["Br", "2i", 0.4272, 0.6471, 0.7294]], "relaxed_in": "r²SCAN+rVV10", "before_relaxation": {"source": "a calculated one from the Alexandria database", "space_group": "P-1", "cell": {"a": 6.793, "b": 7.199, "c": 8.252, "alpha": 101.09, "beta": 112.62, "gamma": 103.93}, "sites": [["Au", "2i", 0.1865, 0.3385, 0.0089], ["S", "2i", 0.0607, 0.0719, 0.4157], ["S", "2i", 0.1971, 0.0391, 0.8339], ["Br", "2i", 0.1871, 0.6653, 0.219], ["Br", "2i", 0.4473, 0.6414, 0.752]]}}, "notes_on_the_results": {"notes": ["DFT reaches this structure both by itself and after a learned potential has taken the relaxation's first steps. No distortion of lower symmetry was looked for, except any that an order of spins or orbitals brings, so the crystal may be unstable against one.", "Through its 1 S and 3 Br, Au shares an edge with 1 Au.", "The strongest bonds, judged by their lengths, form chains, and the shortest contact between those is S–Br at 3.46 Å.", "No moments survive from a start with parallel spins.", "The band gap is indirect, from Γ to a point near k = (−0.41, 0.02, 0.3). The least direct gap lies at Γ. Here k is in the reciprocal axes of the conventional cell.", "In our tests on compounds of Rh, Ir, Pd, Pt or Au with oxygen or a halogen, so narrow a gap in r²SCAN+rVV10 was typically 45 to 65% narrower than HSE06's, which may itself be too wide."]}, "run_times": {"relaxation_and_ground_state": ["The learned potential PET-MAD, first guess at the structure, which DFT may not use (10 atoms): 14 s on 4 vCPUs (AMD EPYC).", "r²SCAN+rVV10 single point, 4 runs (10 atoms): from 10 s (36 k-points, spin-polarised) to 30 s (192 k-points) on 16 vCPUs (Intel Xeon), summing to 64 s.", "r²SCAN+rVV10 single point (10 atoms, 48 k-points): 22 s on 4 vCPUs (Intel Xeon).", "r²SCAN+rVV10 relaxation, 5 runs (10 atoms): from 10 s (36 k-points, 2 steps) to 19 s (175 k-points, 2 steps) on 16 vCPUs, summing to 70 s.", "r²SCAN+rVV10 single point with band energies, 4 runs (10 atoms, 100 k-points): from 6 s to 21 s (both of those: bands at 15 k-points) on 16 vCPUs (Intel Xeon), summing to 56 s.", "r²SCAN+rVV10+SOC single point with band energies (10 atoms, 48 k-points, bands at 13 k-points): 28 s on 16 vCPUs (Intel Xeon).", "Together these used 61 vCPU-minutes."]}}